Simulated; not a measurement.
{"formula": "NiTiTeO6", "space_group": "P-31c", "property": "refractive index and optical absorption", "method": {"name": "r²SCAN+U by independent particles, moved to HSE06's gap, without excitons, local fields, phonons or spin–orbit coupling", "program": "dft", "known_error": "We have no test on magnets, and in our tests on 54 other crystals with direct gaps over 1.2 eV, it missed the refractive index measured below the gap by 3% on average."}, "notes": ["In a magnet one shift for all transitions is crude, and those within an ion's own shell, which colour many such crystals, are missing. If p, d or f levels of Te form a band edge, spin–orbit coupling mixes them, which can brighten a weak or forbidden transition, though not one that parity forbids.", "The onsets share the error of HSE06's gap. In our tests on 44 magnetic insulators of 3d metals, HSE06 missed the measured gap, mostly an edge of absorption, by 0.7 eV on average, and was usually too wide.", "The remaining notes are on the crystal's structure and ground state.", "In our tests on oxides of divalent Mn or Ni, the gap in r²SCAN with a U was mostly too narrow, by up to 1.8 eV.", "r²SCAN+U can choose the wrong magnetic order, or give one to a crystal that really has none."], "values": {"refractive_index_at_long_wavelengths": 2.11, "electronic_permittivity": 4.45, "refractive_index_at_589_nm": 2.17, "refractive_index_at_589_nm_by_polarisation": {"across c": 2.23, "along c": 2.06}, "birefringence_at_long_wavelengths": 0.152, "birefringence_at_589_nm": 0.165, "abbe_number": 24, "onset_of_direct_absorption_at_1_per_μm_eV": 4.22, "onset_above_band_gap_eV": 0.34, "onset_of_direct_absorption_at_10_per_μm_eV": 4.44, "direct_absorption_at_589_nm_per_μm": 0, "efficiency_of_an_ideal_solar_cell_0.5_μm_thick_by_direct_absorption_percent": 0.0}, "structure": {"cell": {"a": 5.072, "c": 8.847}, "sites": [["Ni", "2b", 0, 0, 0], ["Ti", "2c", "1/3", "2/3", 0.25], ["Te", "2d", "2/3", "1/3", 0.25], ["O", "12i", 0.0059, 0.3554, 0.6324]], "relaxed_in": "r²SCAN+U (U = 2.4 eV on Ni and 1.4 eV on Ti)", "starting_structure": "a calculated one from the Alexandria database"}, "ground_state": {"method": "r²SCAN+U", "program": "dft", "energy_above_hull_meV_per_atom": 56, "magnetic_order": "antiferromagnetic"}, "notes_on_the_results": {"notes": ["Every transition is moved up by 1.09 eV, which makes the least direct gap 4.17 eV, as in HSE06. The band gap in HSE06 is 3.87 eV, and without phonons nothing is absorbed between the two.", "The transition across r²SCAN+U's least direct gap, at Γ, is forbidden or nearly so: its Kane energy 2|p|²/m is under 0.01 eV. The first transition at that point whose mean Kane energy is 1 eV or more lies 0.90 eV higher.", "The polarisations' onsets lie close together: their spread, from where one reaches 1 per μm to where all do, is 0.02 eV.", "Up to 11 eV, the mean ε₂, smoothed, has peaks of 4.3 at 6.1 eV, 4.2 at 7.6 eV, 4.9 at 8.9 eV and 3.5 at 10.2 eV."]}, "run_times": {"this_property": ["HSE06 single point with band energies (18 atoms, 48 k-points, bands at 4 k-points, spin-polarised): 69 s on 16 vCPUs (AMD EPYC).", "r²SCAN+U single point with independent-particle optics, 2 runs (18 atoms, 320 k-points, spin-polarised): 87 s (1 k-point for the optics, 47 empty bands) and 35 min (67 empty bands) on 4 vCPUs (Intel Xeon 6975P-C).", "Together these used 2.7 vCPU-hours."]}}